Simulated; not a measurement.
{"formula": "LaPt2SnSb", "space_group": "P4/nmm", "property": "optical response and colour of a metal", "method": {"name": "r²SCAN", "program": "dft", "known_error": "In our tests on 21 metals, its reflectance near 633 nm missed the measured one by 4 percentage points in the median, but by 19 to 28 in copper, TiN and AuAl₂, and in an earlier test by 38 in VN."}, "notes": ["The spectrum is that of independent particles, without local fields or spin–orbit coupling. The free electrons' damping isn't calculated, but taken as 0.1 eV. The transitions between bands are smeared by 0.1 eV, and their lifetimes, which would smooth peaks and dips, are left out.", "A reflectance is a flat surface's at normal incidence, and the colour is that of its mirror reflection in daylight. They and ε are means over polarisations. The film is free-standing and has that mean ε, and the sunlight is AM1.5G. The sphere is far smaller than the wavelength, and a value for a range is a mean over photon energy. The dip is the lowest clear local minimum from 390 to 750 nm, and its place is only rough.", "r²SCAN misplaces the f levels of La, so the transitions from or to them are unreliable.", "The lowest plasmon is taken as the first energy at which ε₁ rises through zero with an ε₂ under 2, or under 5 if that zero is sharp. The strongest peak of energy loss can lie far higher. Over 8 eV ε₁ often grazes zero, so the plasmon can be many eV wide, and another zero could have counted. Its energy hasn't been tested against measurement."], "structure": {"origin_choice": 2, "cell": {"a": 4.599, "c": 10.734}, "sites": [["La", "2c", 0.25, 0.25, 0.2373], ["Pt", "2a", 0.75, 0.25, 0], ["Pt", "2c", 0.25, 0.25, 0.6286], ["Sn", "2b", 0.75, 0.25, 0.5], ["Sb", "2c", 0.25, 0.25, 0.8709]], "relaxed_in": "r²SCAN", "starting_structure": "a calculated one from the Open Quantum Materials Database"}, "values": {"unscreened_plasma_energy_of_free_electrons_eV": 4.67, "least_unscreened_plasma_energy_over_polarisations_eV": 4.3, "polarisation_of_plasmon_and_onset": "across c", "lowest_plasmon_eV": 13.03, "interband_onset_eV": null, "reflectance_percent": {"450 nm": 41, "550 nm": 49, "633 nm": 46, "650 nm": 46}, "permittivity_at_633_nm": {"ε1": 2.9, "ε2": 15}, "dip_in_reflectance": {"wavelength_nm": 600, "reflectance_percent": 46}, "interband_ε2": {"0.5 eV": 38, "0.75 eV": 29, "1 eV": 19, "1.25 eV": 15, "1.5 eV": 14, "2 eV": 15, "3 eV": 11, "5 eV": 7.5}, "colour_CIELAB": {"L*": 74, "a*": -5, "b*": 6, "C*": 8}, "sunlight_absorbed_by_an_opaque_piece_percent": 47, "daylight_through_a_10_nm_film_percent": 29, "width_of_hyperbolic_range_eV": 0.0, "absorption_of_a_small_sphere_in_water_um2_per_um3": {"400 to 700 nm": 18, "700 to 1350 nm": 8.2}, "mean_interband_ε2_from_800_to_2500_nm": 22}, "ground_state": {"method": "r²SCAN", "program": "dft", "energy_above_hull_meV_per_atom": 33, "magnetic_order": "none"}, "notes_on_the_results": {"notes": ["The free electrons' plasma energy is 4.67 eV (4.9 across c and 4.3 along c). The plasmon is given for light polarised across c, where the crystal conducts best. That polarisation's ε₁ first rises through zero at 1.38 eV, but with an ε₂ of 14 that is too damped to count as a plasmon. The lowest zero that is sharp, or has little loss, is the plasmon at 13.03 eV.", "For light polarised across c, the ε₂ of the transitions between bands is already over 1 at 0.3 eV, the lowest energy that is looked at, so no onset is given. A clear window, in which it stays under 1 just above the plasmon, is looked for only where the plasmon lies under 5 eV.", "The absorption of a small sphere of it in water has no strong, clear peak between 0.5 and 5 eV, but rises to 53 μm² per μm³ by 5 eV. The sphere's plasmon needs ε₁ near −3.5 and a small ε₂.", "From 4.94 eV to 6.15 eV, ε₁ is negative for one polarisation and positive for another, and that is the widest of several such stretches. But to count as hyperbolic it has to be larger in size than ε₂ in both, and no such range is 0.05 eV wide. Within that stretch it comes nearest at 5.60 eV, where ε is 1.5 + 8.4i across c and −1.3 + 7.3i along c."]}, "run_times": {"this_property": ["r²SCAN single point with independent-particle optics (10 atoms, 256 k-points, 128-point k-mesh for the optics, 186 bands, k·p interpolation between the k-points): 2.0 min on 4 vCPUs (AMD EPYC)."]}}